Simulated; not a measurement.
{"formula": "V6CoIr", "space_group": "Pm-3", "property": "plasma frequency and Fermi velocity", "method": {"name": "r²SCAN", "program": "The DFT code and BoltzTraP2 26.3.1", "known_error": "In our tests on 28 metals, its plasma frequencies missed the measured ones by 13% in the median and were mostly too high, most of all in the magnets Fe and FeSn, at 1.7 and 2.6 times the measured."}, "notes": ["BoltzTraP2 interpolated the bands from 427 irreducible k-points. The sums over the Fermi surface are at 300 K, without spin–orbit coupling, averaged over magnetic domains. The plasma frequency is Drude's, unscreened. All electrons are taken to have one mean free path λ, which isn't calculated. Correlations that make electrons heavier are left out.", "These are the figures of the magnetic order that is given, and can change much with that order.", "The remaining notes are on the crystal's structure and ground state.", "r²SCAN puts the magnetic metals Cr, Fe and Co too low in energy beside many of their compounds, so one that has been made can seem unstable, most of all where that element is among its competing phases."], "caution": "The crystal's structure or ground state is in some doubt; see the notes after the results.", "values": {"plasma_frequency_eV": 3.05, "rms_fermi_velocity_1e5_m_per_s": 2.97, "resistivity_times_mean_free_path_1e-16_ohm_m2": 17.1}, "structure": {"cell": {"a": 4.695}, "sites": [["V", "6f", 0.246, 0, 0.5], ["Co", "1a", 0, 0, 0], ["Ir", "1b", 0.5, 0.5, 0.5]], "relaxed_in": "r²SCAN", "starting_structure": "a calculated one from the Materials Project"}, "ground_state": {"method": "r²SCAN", "program": "dft", "energy_above_hull_meV_per_atom": 13, "magnetic_order": "antiferromagnetic"}, "notes_on_the_results": {"notes": ["On their own k-mesh, these sums have 0.52 states per eV and atom at the Fermi level.", "The remaining notes are on the crystal's structure and ground state.", "DFT often gives a metal weak moments that the real one lacks, so this one's may not be real."]}, "run_times": {"this_property": ["r²SCAN single point with band energies, 6 runs (16 atoms, 432 k-points, spin-polarised): from 47 s (bands at 72 k-points) to 83 s (bands at 320 k-points) on 16 vCPUs (AMD EPYC), summing to 6.0 min.", "BoltzTraP2, band interpolation and Boltzmann transport, 3 runs (16 atoms, 24 bands): from 5 s (72 irreducible k-points) to 7 s (427 irreducible k-points) on 4 vCPUs (AMD EPYC), summing to 17 s.", "Together these used 97 vCPU-minutes."]}}